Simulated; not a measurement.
{"material": "amorphous Si₉₅Al₅ oxide", "family": "silicate glasses and oxynitrides", "design": {"base": "Si", "second": "Al", "second_percent": 5, "third": null, "third_percent": 0, "fourth": null, "fourth_percent": 0, "nitrogen": 0}, "nominal_atomic_percent": {"Al": 1.68, "O": 66.39, "Si": 31.93}, "method": "The learned potential PET-MAD-S 1.6 cooled 6 melts of about 101 atoms (starting temperature 4400 to 4500 K) at 96 to 99 K/ps, with its pressure corrected to DFT's, to 45% of their starting temperature, and then to 300 K in a few ps. r²SCAN+rVV10 then relaxed each glass's atoms and volume at 0 K. Springs kept the hot anions from pairing. So fast a quench leaves more disorder than a real glass has, and the composition may really crystallise or unmix. VASP then calculated the cells in r²SCAN+rVV10 at one k-point, without spin. A cell counts as relaxed if no force is over 0.15 eV/Å. A learned potential proposes how the ions follow a strain or a field, and directions in which it slides are pinned. That can leave one cell's modulus a fifth too high. The moduli are Voigt's averages, an upper bound. Neighbours are counted within 1.32 times the cation's usual distance to its three nearest anions, and their means are over the cations. The mean bond length averages each kind of bond's median. The formation energy is from the elements' crystals and molecules, whose runs had their own cutoff and k-meshes, with no correction. The electrons' responses are plain r²SCAN's. The spectrum is of independent electrons on a finer mesh, with the empty bands raised by HSE06's shift. Tauc's line is fitted where α is 30,000 to 200,000 per cm, and no gap is given where it ends well below the cells' lowest transitions. The index is at 633 nm, from ε∞ in a finite field, with that spectrum's dispersion.", "check_against_measurements": {"summary": "Against measurements on dense films and bulk glasses of oxides and oxynitrides, this method's mean error, and its root-mean-square error in a change, were: density 1% low and 5% (45 cases); Young's modulus 18% low and 21% (29 cases); index 1% high and 3% (34 cases); dielectric constant κ 3% low and 37% (76 cases); Tauc gap 13% low and 23% (31 cases, and 1 with no value). Over amorphous materials of all sorts, they were 1% high and 2% for 50 bond lengths, and 1% high and 13% for 53 coordination numbers. No formation energy or thermal conductivity was compared.", "properties": {"density": {"bar": "met", "least_change_taken_as_resolved": "12%"}, "Young's modulus": {"bar": "missed, with an error in a change of 21% (23% among films), against a bar of 11% and 64% for predicting no change", "least_change_taken_as_resolved": "26%"}, "refractive index": {"bar": "missed, with an error in a change of 4.1% among films, against a bar of 3.5% and 19% for predicting no change", "least_change_taken_as_resolved": "7%"}, "dielectric constant κ": {"bar": "missed, with an error in a change of 37% (45% among films), against a bar of 15% and 90% for predicting no change", "least_change_taken_as_resolved": "57%"}, "Tauc gap": {"bar": "missed, with an error in a change of 23%, against a bar of 9% and 39% for predicting no change", "least_change_taken_as_resolved": "26%"}, "mean bond length": {"bar": "missed, with an error in a change of 2.7% among films, against a bar of 2% and 22% for predicting no change", "least_change_taken_as_resolved": "4%"}, "mean coordination number": {"bar": "missed, with an error in a change of 13% (15% among films), against a bar of 10% and 69% for predicting no change", "least_change_taken_as_resolved": "17%"}}}, "density_g_per_cm3": {"mean": 2.244, "standard_error": 0.031, "cells": 6}, "youngs_modulus_gpa": {"mean": 71.72, "standard_error": 2.242, "cells": 6}, "refractive_index": {"mean": 1.469, "standard_error": 0.01, "cells": 4}, "static_dielectric_constant": {"mean": 3.977, "standard_error": 0.101, "cells": 4}, "tauc_gap_ev": {"mean": 7.573, "standard_error": 0.036, "cells": 4}, "mean_coordination": {"mean": 4.01, "standard_error": 0.006, "cells": 6}, "mean_bond_length_angstrom": {"mean": 1.626, "standard_error": 0.001, "cells": 6}, "formation_energy_ev_per_atom": {"mean": -2.967, "standard_error": 0.005, "cells": 6}, "reuss_lower_bound_on_youngs_modulus_gpa": 65.637, "neighbours": {"Al": {"O": {"number": 4.0, "median_distance_angstrom": 1.733}}, "O": {"Al": {"number": 0.1, "median_distance_angstrom": 1.733}, "Si": {"number": 1.93, "median_distance_angstrom": 1.62}}, "Si": {"O": {"number": 4.01, "median_distance_angstrom": 1.62}}}, "spectrum": {"note": "Near and below the gap it includes the defect states that so fast a quench leaves.", "photon_energy_ev": [6.6, 7.1, 7.6, 8.1, 8.6, 9.1, 9.6, 10.1, 10.6], "epsilon_2": [0.0, 0.004, 0.025, 0.08, 0.172, 0.349, 0.583, 0.784, 1.118]}, "notes_on_the_results": {"remarks": ["HSE06's highest filled and lowest empty levels at Γ, which may be a defect's, lie 6.92, 6.31, 7.06, 7.04 eV apart in the cells. It puts the six levels on each side of the gap 1.14 eV further apart, on average, than r²SCAN does.", "Tauc's line is fitted to the cells' mean r²SCAN spectrum of independent electrons, raised by that much, where α is 30,000 to 200,000 cm⁻¹. α first reaches 10,000 cm⁻¹ at 7.80 eV and 100,000 cm⁻¹ at 9.20 eV.", "The cells' own indices are 1.491, 1.479, 1.442, 1.462, and those cells' mean density is 2.240 g/cm³."]}, "run_times": ["melt and quench on the learned potential PET-MAD-S 1.6 (with VASP's single points, to correct its pressure), 5 runs (101 atoms): 6,419 to 7,019 s each on 4 vCPUs (AMD EPYC).", "r²SCAN+rVV10 relaxation in VASP, 6 runs (99 to 101 atoms): 194 to 413 s each on 16 vCPUs (AMD EPYC, Intel Xeon).", "r²SCAN response to a field in VASP, 4 runs (101 atoms): 1,042 to 2,317 s each on 16 vCPUs (AMD EPYC).", "r²SCAN+rVV10 force constants in VASP, 4 runs (101 atoms): 458 to 808 s each on 16 vCPUs (AMD EPYC, Intel Xeon).", "r²SCAN+rVV10 elastic constants in VASP, 6 runs (99 to 101 atoms): 796 to 1,124 s each on 16 vCPUs (AMD EPYC).", "HSE06 levels in VASP, 4 runs (101 atoms): 151 to 207 s each on 16 vCPUs (AMD EPYC).", "r²SCAN optical spectrum in VASP, 4 runs (101 atoms): 514 to 1,076 s each on 16 vCPUs (AMD EPYC).", "r²SCAN response to a field in VASP (again, by damped steps, as the Born charges had missed their sum rule), 3 runs (101 atoms): 1,732 to 3,153 s each on 16 vCPUs (AMD EPYC, Intel Xeon).", "melt and quench on the learned potential PET-MAD-S 1.6 (99 atoms): 9,451 s on 4 vCPUs (AMD EPYC)."]}